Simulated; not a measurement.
{"formula": "NaV(SO4)2", "space_group": "C2/m", "property": "magnetic ground state among collinear orders", "method": {"name": "r²SCAN+U (U = 1 eV on V)", "program": "dft", "known_error": "On oxides and halides with a U in our tests, it told rightly whether a magnet has a net moment or is an antiferromagnet in 158 of 184, missed measured ordered moments by 0.3 μB on average, and gave an order to 10 of 11 that really have none. Its competing phases and elements may have used one too. Put on one zero, their energies agreed within 0.13 meV per atom in nine of ten, but about one magnetic run in fifty ended in another state."}, "notes": ["The moments are spins alone, and a site's is that within a sphere whose radius is about 0.4 of its atom's shortest bond.", "In our tests on oxides, the gap in r²SCAN with a U missed measured ones by 0.5 eV on average, and was about as often too wide as too narrow."], "caution": "Some of these results are doubtful; see the notes after them.", "values": {"magnetic_order": "antiferromagnetic", "kind_of_order_is_decided_in_this_method": false, "net_moment_μB_per_formula_unit": 0.0, "site_moments_μB": {"V": [1.57, -1.57]}, "list_of_orders": [{"order": "the ground state's order (spins opposed in half of the V–V pairs at 4.80 Å and all at 7.07 Å)", "energy_meV_per_magnetic_atom": -0.4}, {"order": "spins opposed in half of the V–V pairs at 4.80 Å and none at 7.07 Å", "energy_meV_per_magnetic_atom": -0.4}, {"order": "spins opposed in none of the V–V pairs at 4.80 Å and all at 7.07 Å", "energy_meV_per_magnetic_atom": 0.0}, {"order": "parallel spins", "energy_meV_per_magnetic_atom": 0}, {"order": "spins opposed in all of the V–V pairs at 4.80 Å and all at 7.07 Å", "energy_meV_per_magnetic_atom": 0.2}]}, "structure": {"cell": {"a": 8.081, "b": 5.177, "c": 7.074, "beta": 90.33}, "sites": [["Na", "2a", 0, 0, 0], ["V", "2c", 0, 0, 0.5], ["S", "4i", 0.3588, 0, 0.7214], ["O", "4i", 0.2427, 0, 0.5603], ["O", "4i", 0.2816, 0, 0.9041], ["O", "8j", 0.0313, 0.2667, 0.2965]], "relaxed_in": "r²SCAN+U (U = 1 eV on V)", "starting_structure": "a measured one from the Crystallography Open Database"}, "ground_state": {"method": "r²SCAN+U", "program": "dft", "energy_above_hull_meV_per_atom": 0}, "notes_on_the_results": {"notes": ["By their coarse meshes of k-points, the list's energies can be several meV off.", "The lowest orders that were compared lie within 1 meV per magnetic atom of each other, so in this method the crystal would order only below about 10 K, if at all, unless other pairs of spins couple more strongly.", "The magnetic order is undecided, since the lowest states are too close to rank with confidence. One of them has a net moment of 2.0 μB per formula unit, and the values are for another. Spins are opposed in half of the V–V pairs at 4.80 Å and in all at 5.18 Å. The spins form alternating (1 1 −1) layers, 3.7 Å apart.", "This is the lowest state found from seven collinear starts. The list's distances and energies, per V, are from rougher runs with fewer k-points, on the structure relaxed from parallel spins. With the full k-points, and relaxed only where that promised a gain, this state lies 0.4 meV per V below parallel spins. Relaxing this order promised next to no gain, so its structure is the one to which the parallel start relaxed. The gap depends on the order: in r²SCAN+U and on the same k-points, another state, with a net moment of 2.0 μB per formula unit, has a gap that is 0.36 eV narrower. The list leaves out further states, from +0.2 up.", "The electrons with a U may settle in several states, and this is the lowest that a search found in this cell."]}}